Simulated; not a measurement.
{"formula": "MgNb2O6", "space_group": "P4_2/mnm", "property": "spin–orbit splittings at the band edges", "method": {"name": "r²SCAN with spin–orbit coupling", "program": "dft", "known_error": "In our tests on 11 semiconductors with no atom heavier than tellurium, r²SCAN's split-off energies were typically 5% under the measured ones (in Carrier and Wei, arXiv:cond-mat/0403409), while its gaps are usually too narrow, and its spin splittings have had only one test against measurement (Sakano et al., arXiv:1205.3005)."}, "notes": ["The bands, and so the gap, were made self-consistent with spin–orbit coupling, with no atom moved.", "The crystal has an inversion, which with time reversal keeps every level twofold, so no band's spins are split.", "Coordinates of k are in the reciprocal axes of the conventional cell.", "The remaining notes are on the crystal's structure and ground state.", "The gap in r²SCAN is typically 20 to 30% too narrow, by our tests."], "values": {"r²SCAN_gap_without_the_coupling_eV": 2.62, "r²SCAN_gap_with_the_coupling_eV": 2.62, "valence_top_at": "Γ", "conduction_bottom_at": "near k = (0.23, 0, 0)", "valence_spin_splitting_meV": 0, "valence_spin_splitting_coefficient_α_eV_Å": 0, "conduction_spin_splitting_meV": 0, "conduction_spin_splitting_coefficient_α_eV_Å": 0}, "measured": ["Measured on MgNb2O6 (Pbcn): optical gap 4.2 eV (single crystal, 15 K, optical absorption edge)."], "structure": {"cell": {"a": 4.728, "c": 9.184}, "sites": [["Mg", "2a", 0, 0, 0], ["Nb", "4e", 0, 0, 0.3322], ["O", "4f", 0.3107, 0.3107, 0], ["O", "8j", 0.298, 0.298, 0.3247]], "relaxed_in": "r²SCAN", "starting_structure": "a guess, made by putting other elements into another crystal's structure, and relaxing or resizing it with learned potentials"}, "ground_state": {"method": "r²SCAN", "program": "dft", "energy_above_hull_meV_per_atom": 36, "magnetic_order": "none"}, "notes_on_the_results": {"notes": ["Without the coupling, neither edge is a threefold level that lies clear of the other bands, so no split-off energy is given.", "The remaining notes are on the crystal's structure and ground state.", "The crystal lies 36 meV per atom above another structure of this formula, a measured one (COD 9012222) in space group Pbcn."]}, "run_times": {"this_property": ["r²SCAN+SOC single point with band energies (18 atoms, 75 k-points, with a search for the band edges over many further k-points): 12 s on 16 vCPUs (AMD EPYC)."]}}